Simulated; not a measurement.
{"formula": "TiAl", "space_group": "P4/mmm", "property": "relaxed structure and ground state", "method": {"name": "r²SCAN+D3", "program": "dft", "in_general": "The crystal is relaxed with density functional theory in a plane-wave PAW code, using r²SCAN+D3, with spin. That is r²SCAN, a meta-GGA functional, with the D3(BJ) correction for dispersion forces. DFT starts from a learned potential's guess (PET-MAD or PET-OMat) where that lies near the starting structure, and from the starting structure too where the guess goes far. A few collinear magnetic orders are tried wherever a moment survives, and the relaxation keeps the starting symmetry unless such an order lowers it. All this is at 0 K, for perfectly ordered crystals, without zero-point energy, spin–orbit coupling or a Hubbard U. D3 adds an attraction between pairs of atoms, whose strength goes by their elements and their numbers of neighbours. It is used with Becke–Johnson damping and without its three-body term. D4 has one, but its pair terms differ too, since they depend on charges and have other fitted numbers. In the binding between layers, chains or molecules, that difference outweighed the triples in about half of 38 crystals that we compared. For some elements the pairs' strength can change abruptly with the number of neighbours, which put steps of up to 75 meV per atom in the energies of their measured crystals as we scaled the cells. Such steps turned up with Cr, Mn, Fe, Co, Ni, Ge, Mo, Tc, Ru, Pd, In, Sn, W, Re, Tl and Pb, though seldom with some of them."}, "caution": "Some of these results are doubtful; see the notes after them.", "structure": {"cell": {"a": 2.794, "c": 4.036}, "sites": [["Ti", "1a", 0, 0, 0], ["Al", "1d", 0.5, 0.5, 0.5]], "relaxed_in": "r²SCAN+D3", "starting_structure": "a calculated one from the Materials Project", "before_relaxation": {"space_group": "P4/mmm", "cell": {"a": 2.811, "c": 4.066}, "sites": [["Ti", "1a", 0, 0, 0], ["Al", "1d", 0.5, 0.5, 0.5]]}}, "values": {"volume_Å3_per_atom": 15.75, "density_g_per_cm3": 3.95, "formation_energy_eV_per_atom": -0.446, "band_gap_eV": 0.0, "magnetic_order": "none"}, "notes_on_the_results": {"notes": ["Relaxed TiAl: space group P4/mmm, 2 atoms in the primitive cell, 15.75 Å³ per atom, 3.95 g/cm³", "Neighbours: Ti has 4 Ti at 2.79 Å and 8 Al at 2.82 Å [cuboctahedron]. Al has 4 Al at 2.79 Å and 8 Ti at 2.82 Å [cuboctahedron].", "Formation energy: −0.446 eV per atom, from ω-Ti (space group P6/mmm; r²SCAN+D3 puts this form 22 meV per atom lower than hcp Ti) and fcc Al (space group Fm-3m).", "Magnetism: no moments.", "No state is clearly lower than this one, of those found from eight collinear starts.", "Band gap (r²SCAN+D3): none, so it is a metal. The density of states at the Fermi level, averaged over about 0.1 eV, is 0.77 per eV per atom."]}, "run_times": {"this_calculation": ["r²SCAN+D3 single point, 11 runs: from 5 s (2 atoms, 256 k-points, spin-polarised) to 39 s (2 atoms, 1,694 k-points, spin-polarised, light settings) on 4 vCPUs, summing to 3.0 min.", "r²SCAN+D3 relaxation, 4 runs (2 atoms): from 13 s (6,358 k-points, 4 steps) to 2.4 min (2,700 k-points, spin-polarised, 7 steps) on 4 vCPUs, summing to 4.4 min.", "r²SCAN+D3 relaxation (4 atoms, 3,456 k-points, spin-polarised, 5 steps): 25 s on 16 vCPUs (AMD EPYC).", "r²SCAN+D3 single point with band energies (2 atoms, 1,372 k-points, bands at 558 k-points): 3 s on 4 vCPUs (AMD EPYC).", "s-dftd3, D3 dispersion energies at several volumes (2 atoms): 1 s on 4 vCPUs (AMD EPYC).", "Together these used 36 vCPU-minutes."]}}